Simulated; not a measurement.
{"formula": "BaZnCr2O8", "space_group": "R-3", "property": "lattice thermal conductivity", "of": {"temperature_K": 600}, "method": {"name": "the phonons' Boltzmann equation with three-phonon, four-phonon and isotope scattering, and wave-like tunnelling between branches, on forces from r²SCAN", "program": "The DFT code, phono3py 4.13 and FourPhonon 1.3, with our own scripts for the force constants", "known_error": "In our test of r²SCAN near 300 K on 7 crystals with such strongly damped phonons, it was typically a factor of 1.4 from the measured value, and mostly too low."}, "notes": ["The crystal is taken as perfectly ordered, and any mixing of its elements on one kind of site, as in a solid solution, would usually lower the conductivity, and greatly if their masses differ widely.", "The conductivity is a mean over directions, for the perfect lattice as it is at 0 K, whether or not that survives to this temperature.", "The force constants were fitted to the forces in 118 randomly displaced supercells, with Born charges found by perturbation theory with r²SCAN.", "The strongest bonds set the cubic forces' share, which says little of a loosely held atom.", "The carriers' medians are weighted by the heat that each mode carries, and that of the free path needn't be the product of the other two. These medians follow whichever modes still carry the heat, so more scattering can raise them.", "Branches are counted from the lowest at each wavevector.", "The phonons' mesh has 729 wavevectors, and a listed mode's share of the heat is that of all its equivalent wavevectors together. The modes nearest Γ also stand for the longer waves that the mesh misses, so their shares, and those of the lowest frequencies, depend on the mesh. The four-phonon rates are sampled at random, so the lifetime and share of a mode that is scattered mostly that way can be far off.", "Tunnelling between branches is in the conductivity, and is left out of the shares of the heat and of the medians.", "An element's sites are numbered in the order in which the structure lists them.", "Wavevectors q are in the reciprocal axes of the conventional cell.", "The remaining notes are on the crystal's structure and ground state.", "In a chromate or an alkali metal's vanadate, the gap in r²SCAN can be too wide, as four were by 15 to 23% in our tests."], "caution": "Some of these results are doubtful; see the notes after them.", "values": {"conductivity_W_per_m_K": 1.2, "conductivity_by_axis_W_per_m_K": {"a": 1.3, "b": 1.3, "c": 0.92}, "isotopically_pure_conductivity_W_per_m_K": 1.2, "conductivity_in_100_nm_grains_W_per_m_K": 1.1, "conductivity_by_axis_within_one_100_nm_grain_W_per_m_K": {"a": 1.2, "b": 1.2, "c": 0.86}, "frequency_below_which_heat_is_carried_in_100_nm_grains_cm-1": {"50%": 53, "90%": 210}, "percent_of_heat_by_the_lowest_three_branches_in_100_nm_grains": 65, "lattice_thermal_diffusivity_mm2_per_s": 0.42, "isochoric_heat_capacity_MJ_per_m3_K": 2.8, "heat_carriers": {"median_free_path_nm": 5.2, "median_speed_km_per_s": 2.2, "median_lifetime_ps": 1.8, "percent_of_heat_capacity_that_carries_half_the_heat": 0.84}, "frequency_below_which_heat_is_carried_cm-1": {"50%": 49, "90%": 187}, "percent_of_heat_by_frequency_cm-1": {"0 to 50": 53, "50 to 100": 23, "100 to 150": 10, "150 to 200": 4, "200 to 250": 2, "250 to 300": 1, "300 to 350": 0, "350 to 400": 2, "over 400": 4}, "percent_of_heat_by_branch": {"1": 24, "2": 23, "3": 22, "4": 5, "5": 4, "6": 4, "7 to 36": 18}, "modes_that_carry_the_most_heat": [{"branch": 3, "at": "q = (1/9, 0, 0)", "equivalent_wavevectors": 6, "frequency_cm-1": 42, "speed_km_per_s": 4.7, "lifetime_ps": 3.5, "percent_of_heat": 4.7}, {"branch": 2, "at": "q = (1/9, 0, 0)", "equivalent_wavevectors": 6, "frequency_cm-1": 24, "speed_km_per_s": 3.0, "lifetime_ps": 8.2, "percent_of_heat": 4.4}, {"branch": 2, "at": "q = (1/9, 0, 1/3)", "equivalent_wavevectors": 6, "frequency_cm-1": 24, "speed_km_per_s": 2.4, "lifetime_ps": 14, "percent_of_heat": 3.8}, {"branch": 1, "at": "q = (1/9, 0, 0)", "equivalent_wavevectors": 6, "frequency_cm-1": 23, "speed_km_per_s": 2.9, "lifetime_ps": 7.3, "percent_of_heat": 3.6}, {"branch": 3, "at": "q = (0, 1/9, 1/3)", "equivalent_wavevectors": 6, "frequency_cm-1": 44, "speed_km_per_s": 4.2, "lifetime_ps": 4.0, "percent_of_heat": 3.4}, {"branch": 1, "at": "q = (1/9, 0, 1/3)", "equivalent_wavevectors": 6, "frequency_cm-1": 22, "speed_km_per_s": 2.2, "lifetime_ps": 14, "percent_of_heat": 3.4}, {"branch": 3, "at": "q = (0, 0, 1/3)", "equivalent_wavevectors": 2, "frequency_cm-1": 19, "speed_km_per_s": 3.8, "lifetime_ps": 17, "percent_of_heat": 2.6}, {"branch": 1, "at": "q = (0, 1/9, 1/3)", "equivalent_wavevectors": 6, "frequency_cm-1": 25, "speed_km_per_s": 2.8, "lifetime_ps": 5.9, "percent_of_heat": 2.2}], "heat_capacity_weighted_anharmonic_linewidth_percent_of_frequency": 7.6, "cubic_forces_at_classical_thermal_displacements_percent_of_harmonic": 20, "four_phonon_percent_of_heat_carrying_phonons_scattering": 20, "tunnelling_percent_of_conductivity": 38}, "structure": {"cell": {"a": 5.033, "c": 21.864}, "sites": [["Ba", "3a", 0, 0, 0], ["Zn", "3b", 0, 0, 0.5], ["Cr", "6c", 0, 0, 0.2437], ["O", "6c", 0, 0, 0.3188], ["O", "18f", 0.0143, 0.3613, 0.8889]], "relaxed_in": "r²SCAN", "starting_structure": "a calculated one from the Alexandria database"}, "ground_state": {"method": "r²SCAN", "program": "dft", "energy_above_hull_meV_per_atom": 29, "magnetic_order": "none"}, "notes_on_the_results": {"notes": ["The conductivity would be 24% higher without four-phonon scattering, and unchanged in the relaxation-time approximation.", "Our own correction for the longest sound waves, which phono3py's mesh samples poorly, gives 8% of the conductivity.", "The grains' walls are taken to scatter every phonon. The conductivity in grains includes 0.44 W/(m K) of tunnelling, which was calculated again with the walls' scattering added to the modes' widths. The values by axis within one grain include tunnelling.", "Tunnelling isn't calculated again for the mean values without four-phonon scattering and with one isotope of each element, but is held at 0.44 W/(m K).", "By the fitted force constants, the lowest optical mode at Γ is 92 cm⁻¹, moving the atoms mostly perpendicular to c, with 64% of its kinetic energy on Ba, 15% on Zn and 14% on O (13% on O2); and the lowest mode of the waves that double the cell, at q = (0, 0, 3/2), is 55 cm⁻¹, moving the atoms mostly perpendicular to c, with 75% of its kinetic energy on Ba, 14% on O and 10% on Cr. A mode can be low because its atoms are heavy, so these shares needn't show which atom is held most loosely.", "At 600 K its phonons are strongly damped. Heat then also shifts their frequencies, which is left out, and can change the value by a third or more.", "A separate calculation of its harmonic spectrum, by frozen waves, found no imaginary mode at its own wavevectors."]}, "run_times": {"this_property": ["Drawing of randomly displaced supercells: 1 s on 4 vCPUs (Intel Xeon).", "r²SCAN single point, 82 runs: from 14 s (36 atoms, 6 k-points) to 36 s (36 atoms, 9 k-points) on 4 vCPUs (Intel Xeon), summing to 36 min.", "r²SCAN single point, 40 runs (60 atoms): from 5 s (6 k-points) to 31 s (2×2×2 k-mesh) on 16 vCPUs, summing to 9.8 min.", "r²SCAN DFPT permittivity and Born charges with their ground state (12 atoms, 81 k-points, further k-points of its own for the field's response): 13 s on 16 vCPUs (Intel Xeon).", "phono3py and FourPhonon, phonon Boltzmann transport with three-phonon scattering and randomly sampled four-phonon processes, after a fit of force constants to given forces (12 atoms, 729 three-phonon q-points): 4.4 min on 16 vCPUs (AMD EPYC).", "Together these used 6.2 vCPU-hours."]}}